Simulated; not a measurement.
{"formula": "La2Au", "space_group": "Pnma", "property": "surface energy and work function", "of": {"face": "(1 0 0)", "terminations": ["La, with Au at 0.68 Å beneath it as cut", "2 La, with La at 1.12 Å beneath it as cut"]}, "method": {"name": "r²SCAN on a slab", "program": "dft", "known_error": "In our r²SCAN tests, work functions were 0.2 eV too low on average and up to 0.7 (37 faces of 16 crystals), and five elements' mean surface energies within 21% of measurement; compounds' are untested."}, "notes": ["The surface stress is rough: in our test on one face of a metal, it went from 0.8 to 1.9 N/m with the mesh and the thickness.", "The cut breaks 18.3 La–La (3.60 to 4.02 Å) and 14.2 La–Au (3.05 to 3.93 Å) bonds per nm², for the two new faces together.", "The slab's two sides differ, so its energy and stress are their means, and any pair of numbers is in the order of the terminations.", "The slab is bare and stoichiometric. A learned potential (PET-OMat) chose its cut and starting positions, from which r²SCAN relaxed it, with its middle held. A reconstruction may have been missed, and no other thickness was tried.", "The values leave out spin–orbit coupling."], "structure": {"cell": {"a": 7.466, "b": 5.173, "c": 9.511}, "sites": [["La", "4c", 0.0004, 0.25, 0.1723], ["La", "4c", 0.1499, 0.25, 0.5922], ["Au", "4c", 0.2416, 0.25, 0.9084]], "relaxed_in": "r²SCAN", "starting_structure": "a calculated one from the Materials Project", "slab": {"atoms": 24, "thickness_A": 14.9, "surface_cell": {"a": 5.17, "b": 9.51, "gamma": 90.0}}}, "values": {"mean_surface_energy_J_per_m2": 0.94, "work_function_eV": [2.46, 2.54], "mean_tensile_surface_stress_averaged_over_directions_N_per_m": 1.1, "outer_atoms_move_out_from_slab_middle_A": [{"La": -0.01}, {"La": -0.15}]}, "ground_state": {"method": "r²SCAN", "program": "dft", "energy_above_hull_meV_per_atom": 0, "magnetic_order": "none"}, "notes_on_the_results": {"notes": ["Another cut of this face gives 0.94 J/m²."]}, "run_times": {"this_property": ["The learned potential PET-OMat, first guess at the structure, which DFT may not use (12 atoms): 8 s on 4 vCPUs (Intel Xeon).", "The learned potential PET-OMat, screening and relaxations of candidate slabs, 4 runs (at most 112 atoms): from 32 s (1 face) to 3.4 min (13 faces) on 16 vCPUs, summing to 6.3 min.", "r²SCAN relaxation in a fixed cell, 6 runs (cell with vacuum): from 57 s (24 atoms, 21 k-points, 7 steps) to 5.4 min (48 atoms, 12 k-points, 6 steps) on 16 vCPUs (AMD EPYC), summing to 13 min.", "r²SCAN single point, 11 runs: from 24 s (12 atoms, 594 k-points) to 4.3 min (48 atoms, 30 k-points, cell with vacuum) on 16 vCPUs (AMD EPYC), summing to 17 min.", "Together these used 9.6 vCPU-hours.", "These runs were for 6 cuts of its faces together."]}}